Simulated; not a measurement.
{"formula": "Ba2IrZn3Sn4", "space_group": "P-4m2", "property": "Bader charges", "method": {"name": "r²SCAN, with Bader's analysis of the density", "program": "our DFT code", "known_error": "In our tests on over 100 crystals, our DFT code's and VASP's mean charges of an element differed by 0.01 e in the median, and by about 0.3 e at most, in perchlorates, where our DFT code's match a calculation with all the electrons."}, "notes": ["Sites are numbered by element in the order of the structure's list, and are given only where an element's atoms differ by 0.05 e or more.", "A Bader charge is not an oxidation state: in a salt it's usually smaller, and in an alloy it also counts how the atoms share the space.", "Our own script averages the atoms' charges, and gives any maximum of the density on a bond between two like atoms of a non-metal or metalloid to those atoms.", "Electrons between the atoms, as in an electride, count as an atom's unless the density has a maximum there.", "The values leave out spin–orbit coupling."], "values": {"mean_charges_e": {"Ba": 1.25, "Ir": -1.19, "Zn": -0.12, "Sn": -0.24}, "charges_of_unlike_sites_e": {"Zn1": 0.0, "Zn2": -0.17, "Sn1": -0.38, "Sn2": -0.37, "Sn3": -0.11}, "mean_basin_volumes_Å3": {"Ba": 27.0, "Ir": 27.4, "Zn": 19.3, "Sn": 27.8}}, "structure": {"cell": {"a": 4.75, "c": 11.1}, "sites": [["Ba", "2g", 0, 0.5, 0.2408], ["Ir", "1a", 0, 0, 0], ["Zn", "1b", 0.5, 0.5, 0], ["Zn", "2g", 0, 0.5, 0.6361], ["Sn", "1c", 0.5, 0.5, 0.5], ["Sn", "1d", 0, 0, 0.5], ["Sn", "2g", 0, 0.5, 0.8838]], "relaxed_in": "r²SCAN", "starting_structure": "a calculated one from the Alexandria database"}, "ground_state": {"method": "r²SCAN", "program": "our DFT code", "energy_above_hull_meV_per_atom": 121, "magnetic_order": "none"}, "run_times": {"this_property": ["Our DFT code, r²SCAN single point with Bader charges (10 atoms, 384 k-points): 42 s on 4 vCPUs (AMD EPYC)."]}}